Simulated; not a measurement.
{"material": "amorphous Ta₂O₅", "defect": "Hf in place of Ta", "method": "These results are calculated by density functional theory, in the hybrid HSE06 unless a key names another functional. The film is modelled by 6 periodic cells, with no surface, which were chosen from 8 for a low energy and a wide gap. First the learned potential PET-MAD-S 1.6 quenched them from the melt at about 70 K/ps, with springs to keep hot anions from pairing. r²SCAN then aged each by keeping whichever of over 100 local disturbances lowered it, and r²SCAN+rVV10 relaxed it to zero stress. Plain r²SCAN then relaxed its atoms once more. Each site is a random Ta atom of a cell. The film only relaxes about the defect, and isn't melted or annealed with it, so an impurity that was there during growth may be bonded otherwise. Our plane-wave PAW DFT code relaxed each charge at fixed volume and spin, first in r²SCAN (500 eV) from distorted starts and from the neighbouring charges' structures, and then in HSE06 (450 eV) from the best of those, at Γ. Spin–orbit coupling and zero-point motion are left out. Charged cells have Kumagai and Oba's correction, and vertical levels that of Gake et al., both in our own code, with the film's dielectric constants from perturbation theory in r²SCAN, at Γ in one to three of its cells.", "known_error": "In our tests, mostly on vacancies, H and main-group guests in oxides and nitrides, a site's thermodynamic level in HSE06 moved by 0.05 eV in VASP at the same structures (root mean square), by 0.2 in a cell four times as large, and by 0.2 with 60% more starts, which moved a mean of six sites by 0.1. Most hardly moved, and a few by 1 eV or more. Those starts moved HSE06's vertical levels by 0.4 eV, and formation energies in both HSE06 and r²SCAN by 0.2, apart from two sites in Si₃N₄. Where we compared them, HSE06's gaps of such cells lay from about 1.5 eV under measured ones (SiO₂ and AlN) to about 1 over (Nb₂O₅), so whether a level near an edge is in a real film's gap isn't settled.", "check_against_measurements": "In HSE06, eleven vertical levels in amorphous oxides were 0.9 eV from measured absorption, photoemission and detrapping energies (root mean square), which misses our bar of 0.6, though an absorption also has the attraction that these leave out. The error in a change was 1.2 eV, against 2.1 for predicting none. HSE06's thermodynamic levels in two silicate glasses failed against redox potentials in melts: under 80% of pairs were in order, and changes were worse than predicting none. A melt compensates each charge and these cells don't, and the errors follow the defect's charge, by about 1 eV for each unit.", "definitions": "A level is the Fermi level at which two relaxed charges are equal in energy, whatever barrier lies between them. A vertical level keeps the atoms of its first charge, and has no attraction between electron and hole. Each method's edges are its own highest filled and lowest empty levels of the same cell with nothing added. They can be tail states, and they and the film's own traps can lie on the miscoordinated atoms that a fast quench leaves. U is the level at which a charge gains an electron less that at which it loses one. It is given only at sites where every carrier is on or beside the defect, and the spin on the Hf changes in both steps with no bond between anions made or broken, so its mean needn't be the difference of the mean levels. A carrier counts as spread if under about half of it lies in a sphere of 15 atoms' volume. So small a cell can't hold a shallow, hydrogen-like state. A state with no unpaired electron is spin-restricted. Each method has its own state of each charge, which is the lowest that it found, except that one with a spread carrier has to be 0.7 eV lower to count, and one with a carrier trapped elsewhere 0.5 eV. Charges that weren't tried can be lower, as the film itself can trap further carriers. A bond is any contact within 0.45 Å of the covalent radii's sum that no third atom bridges at over 80°. Formation energies have the Fermi level at the method's own valence edge, and exchange atoms with hcp Hf and bcc Ta. They leave out what the glass itself gained, where undoing the defect shows a gain. If the Hf held all the change, its formal valence would be the charge plus 5.", "charges_tried": ["0", "−1", "−2"], "sites": 6, "levels": [{"charges": "0/−1", "above_valence_edge_in_hse06_ev": {"mean": 0.93, "standard_deviation": 0.21, "sites": 6}, "below_conduction_edge_in_hse06_ev": {"mean": 3.96, "standard_deviation": 0.27, "sites": 6}, "above_valence_edge_by_site_in_hse06_ev": [0.84, 1.04, 1.14, 0.71, 0.69, 1.14], "above_valence_edge_in_r2scan_ev": {"mean": 0.23, "standard_deviation": 0.2, "sites": 6}, "notes_on_hse06": ["At all 6 sites the spin changes on the atoms beside the Hf, and hardly on the Hf itself."]}, {"charges": "−1/−2", "above_valence_edge_in_hse06_ev": {"mean": 4.7, "standard_deviation": 0.16, "sites": 6}, "below_conduction_edge_in_hse06_ev": {"mean": 0.19, "standard_deviation": 0.12, "sites": 6}, "above_valence_edge_by_site_in_hse06_ev": [4.46, 4.57, 4.75, 4.93, 4.73, 4.73], "above_valence_edge_in_r2scan_ev": {"mean": 3.81, "standard_deviation": 0.12, "sites": 6}, "notes_on_hse06": ["At all 6 sites a carrier lies mainly on the film's atoms beyond the defect's first neighbours at charge −2, in a trap that the film has anyway or that the defect made."]}], "vertical_levels": [{"from_charge": "0", "to_charge": "−1", "above_valence_edge_in_hse06_ev": {"mean": 2.68, "standard_deviation": 0.33, "sites": 6}, "below_conduction_edge_in_hse06_ev": {"mean": 2.21, "standard_deviation": 0.4, "sites": 6}, "above_valence_edge_by_site_in_hse06_ev": [2.55, 2.76, 3.21, 2.38, 2.33, 2.84]}], "states_in_hse06": [{"charge": "0", "sites_by_where_its_carriers_lie": {"on or beside the defect": 6}, "sites_where_it_is_the_lowest_of_the_charges_tried_somewhere_in_the_gap": 6, "sites_by_unpaired_electrons": {"1": 6}, "sites_by_element_with_most_spin": {"O": 6}, "spin_on_the_added_Hf_where_the_state_has_unpaired_electrons": {"mean": -0.01, "standard_deviation": 0.01, "sites": 6}, "bonds_of_the_added_Hf": {"O": {"mean_number": 6.2, "mean_length_angstrom": 2.1}}, "formation_energy_in_r2scan_ev": {"mean": 0.82, "standard_deviation": 0.25, "sites": 6}}, {"charge": "−1", "sites_where_it_is_the_lowest_of_the_charges_tried_somewhere_in_the_gap": 6, "sites_by_unpaired_electrons": {"0": 6}, "bonds_of_the_added_Hf": {"O": {"mean_number": 6.2, "mean_length_angstrom": 2.11}}, "formation_energy_in_r2scan_ev": {"mean": 1.05, "standard_deviation": 0.11, "sites": 6}}, {"charge": "−2", "sites_by_where_its_carriers_lie": {"some trapped elsewhere in the film": 6}, "sites_where_it_is_the_lowest_of_the_charges_tried_somewhere_in_the_gap": 6, "sites_by_unpaired_electrons": {"1": 6}, "sites_by_element_with_most_spin": {"Ta": 6}, "spin_on_the_added_Hf_where_the_state_has_unpaired_electrons": {"mean": 0.0, "standard_deviation": 0.0, "sites": 6}, "bonds_of_the_added_Hf": {"O": {"mean_number": 6.2, "mean_length_angstrom": 2.11}}, "formation_energy_in_r2scan_ev": {"mean": 4.85, "standard_deviation": 0.12, "sites": 6}}], "film": {"cells": 6, "atoms_in_a_cell": {"O": 75, "Ta": 30}, "atoms_of_all_its_cells_by_number_of_bonds_in_r2scan": {"O": {"2": 305, "3": 144, "4": 1}, "Ta": {"4": 2, "5": 50, "6": 109, "7": 18, "8": 1}}, "density_in_r2scan_rvv10_g_per_cm3": 7.66, "static_dielectric_constant_in_r2scan": 22.49, "electronic_dielectric_constant_in_r2scan": 4.44, "gap_in_hse06_ev": 4.88, "gap_in_r2scan_ev": 3.78, "cells_found_to_trap_one_hole_stably_with_nothing_added_in_hse06": "6 of 6", "level_of_that_hole_above_valence_edge_in_hse06_ev": {"mean": 1.01, "standard_deviation": 0.08, "sites": 6}, "cells_found_to_trap_one_electron_stably_with_nothing_added_in_hse06": "6 of 6", "level_of_that_electron_above_valence_edge_in_hse06_ev": {"mean": 4.6, "standard_deviation": 0.14, "sites": 6}}, "run_times": ["a batch of r²SCAN relaxations in our DFT code, 61 runs (105 atoms): 13 to 535 s each on 16 vCPUs (AMD EPYC).", "a batch of HSE06 relaxations in our DFT code, 31 runs (105 atoms): 40 to 1,322 s each on 16 vCPUs (AMD EPYC).", "a batch of HSE06 single points in our DFT code, 6 runs (105 atoms): 28 to 48 s each on 16 vCPUs (AMD EPYC)."]}